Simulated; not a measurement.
{"formula": "NaBO2", "space_group": "R-3c", "property": "relaxed structure and ground state", "method": {"name": "PBEsol", "program": "VASP 6.6.1", "in_general": "The crystal is relaxed with density functional theory in VASP, a plane-wave PAW code, using PBEsol, a GGA functional, with spin. DFT starts from a learned potential's guess (PET-MAD or PET-OMat) where that lies near the starting structure, and from the starting structure too where the guess goes far. A few collinear magnetic orders are tried wherever a moment survives, and the relaxation keeps the starting symmetry unless such an order lowers it. All this is at 0 K, for perfectly ordered crystals, without zero-point energy, spin–orbit coupling, a Hubbard U or long-range dispersion forces. VASP gives the energies, forces and stresses, and our own optimiser moves the atoms and the cell, with the stress corrected for the finite cutoff."}, "values": {"volume_Å3_per_atom": 10.9, "density_g_per_cm3": 2.51, "formation_energy_eV_per_atom": -2.293, "band_gap_eV": 4.13, "least_direct_gap_eV": 4.13, "magnetic_order": "none"}, "structure": {"cell": {"a": 11.904, "c": 6.396}, "sites": [["Na", "18e", 0.4379, 0, 0.25], ["B", "18e", 0.1211, 0, 0.25], ["O", "18e", 0.2314, 0, 0.25], ["O", "18e", 0.8834, 0, 0.25]], "relaxed_in": "PBEsol", "starting_structure": "a calculated one from the Materials Project", "before_relaxation": {"space_group": "R-3c", "cell": {"a": 11.839, "c": 6.311}, "sites": [["Na", "18e", 0.4368, 0, 0.25], ["B", "18e", 0.1218, 0, 0.25], ["O", "18e", 0.2323, 0, 0.25], ["O", "18e", 0.8832, 0, 0.25]]}}, "notes_on_the_results": {"notes": ["Relaxed NaBO₂: space group R-3c, 24 atoms in the primitive cell, 10.90 Å³ per atom, 2.51 g/cm³", "Neighbours: Na has 7 O (3 at 2.46, 2 at 2.48 and 2 at 2.59 Å). B has 3 O (1 at 1.31 and 2 at 1.42 Å). O1 has 1 B at 1.31 Å and 5 Na (3 at 2.46 and 2 at 2.59 Å). O2 has 2 B at 1.42 Å (124° apart) and 2 Na at 2.48 Å. The shortest Na–B distance is 2.84 Å and Na–Na 3.03 Å.", "Formation energy: −2.293 eV per atom, from bcc Na (space group Im-3m), α-rhombohedral B (space group R-3m) and O₂ molecules.", "Magnetism: no moments survive from a start with parallel spins.", "Band gap (PBEsol): 4.13 eV, direct, at Γ."]}, "run_times": {"this_calculation": ["The learned potential PET-MAD, first guess at the structure, which DFT may not use (24 atoms): 12 s on 4 vCPUs (Intel Xeon).", "VASP, PBEsol single point, 2 runs (24 atoms): 31 s (3×3×3 k-mesh, spin-polarised, light settings) and 35 s (80 k-points) on 32 vCPUs (Intel Xeon).", "The learned potential PET-OMat, finite-difference Hessian to precondition DFT's relaxation (24 atoms): 15 s on 4 vCPUs (Intel Xeon).", "VASP, PBEsol relaxation (24 atoms, 3×3×3 k-mesh, 3 steps): 43 s on 32 vCPUs (Intel Xeon).", "VASP, PBEsol single point with band energies (24 atoms, 54 k-points, bands at 51 k-points): 70 s on 32 vCPUs (Intel Xeon).", "Together these used 97 vCPU-minutes."]}}